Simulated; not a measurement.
{"formula": "Ba3GeO5", "space_group": "I4/mcm", "property": "spin–orbit splittings at the band edges", "method": {"name": "r²SCAN with spin–orbit coupling", "program": "dft", "known_error": "In our tests on 11 semiconductors with no atom heavier than tellurium, r²SCAN's split-off energies were typically 5% under the measured ones (in Carrier and Wei, arXiv:cond-mat/0403409), while its gaps are usually too narrow, and its spin splittings have had only one test against measurement (Sakano et al., arXiv:1205.3005)."}, "notes": ["The bands, and so the gap, were made self-consistent with spin–orbit coupling, with no atom moved.", "The crystal has an inversion, which with time reversal keeps every level twofold, so no band's spins are split.", "The remaining notes are on the crystal's structure and ground state.", "The gap in r²SCAN is typically 20 to 30% too narrow, by our tests."], "structure": {"cell": {"a": 7.316, "c": 11.639}, "sites": [["Ba", "4a", 0, 0, 0.25], ["Ba", "8h", 0.1819, 0.6819, 0], ["Ge", "4b", 0, 0.5, 0.25], ["O", "4c", 0, 0, 0], ["O", "16l", 0.1348, 0.6348, 0.3424]], "relaxed_in": "r²SCAN", "starting_structure": "a calculated one from the Materials Project"}, "values": {"r²SCAN_gap_without_the_coupling_eV": 3.65, "r²SCAN_gap_with_the_coupling_eV": 3.63, "valence_top_at": "Γ", "conduction_bottom_at": "Γ", "valence_spin_splitting_meV": 0, "valence_spin_splitting_coefficient_α_eV_Å": 0, "conduction_spin_splitting_meV": 0, "conduction_spin_splitting_coefficient_α_eV_Å": 0}, "ground_state": {"method": "r²SCAN", "program": "dft", "energy_above_hull_meV_per_atom": 0, "magnetic_order": "none"}, "notes_on_the_results": {"notes": ["Without the coupling, neither edge is a threefold level that lies clear of the other bands, so no split-off energy is given."]}, "run_times": {"this_property": ["r²SCAN+SOC single point with band energies (18 atoms, 32 k-points, with a search for the band edges): 3.1 min on 16 vCPUs (AMD EPYC)."]}}